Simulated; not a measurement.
{"formula": "Sc2Ni3Ge", "space_group": "P6_3/mmc", "property": "plasma frequency and Fermi velocity", "method": {"name": "r²SCAN", "program": "The DFT code and BoltzTraP2 26.3.1", "known_error": "In our tests on 28 metals, its plasma frequencies missed the measured ones by 13% in the median and were mostly too high, most of all in the magnets Fe and FeSn, at 1.7 and 2.6 times the measured."}, "notes": ["BoltzTraP2 interpolated the bands from 105 irreducible k-points. The sums over the Fermi surface are at 300 K, without spin–orbit coupling. The plasma frequency is Drude's, unscreened. All electrons are taken to have one mean free path λ, which isn't calculated. Correlations that make electrons heavier are left out."], "structure": {"cell": {"a": 4.992, "c": 7.799}, "sites": [["Sc", "4f", "1/3", "2/3", 0.0607], ["Ni", "6h", 0.8298, 0.6596, 0.25], ["Ge", "2a", 0, 0, 0]], "relaxed_in": "r²SCAN", "starting_structure": "a calculated one from the Alexandria database"}, "values": {"plasma_frequency_eV": 2.93, "rms_fermi_velocity_1e5_m_per_s": 3.21, "resistivity_times_mean_free_path_1e-16_ohm_m2": 20.3, "lowest_plasma_frequency_eV": 2.31, "highest_plasma_frequency_eV": 3.9, "resistivity_times_mean_free_path_along_best_axis_1e-16_ohm_m2": 13.8, "resistivity_times_mean_free_path_along_worst_axis_1e-16_ohm_m2": 26.6}, "ground_state": {"method": "r²SCAN", "program": "dft", "energy_above_hull_meV_per_atom": 9, "magnetic_order": "none"}, "notes_on_the_results": {"notes": ["The plasma frequency is 2.31 eV in the ab plane and 3.90 along c, with a root mean square of 2.93. On their own k-mesh, these sums have 0.45 states per eV and atom at the Fermi level.", "The resistivity times λ is 26.6 × 10⁻¹⁶ Ω m² in the ab plane and 13.8 along c, with a harmonic mean of 20.3."]}, "run_times": {"this_property": ["r²SCAN single point with band energies (12 atoms, 320 k-points, bands at 56 k-points): 16 s on 4 vCPUs (AMD EPYC).", "r²SCAN single point with band energies, 2 runs (12 atoms, 320 k-points): 9 s (bands at 105 k-points) and 23 s (bands at 320 k-points) on 16 vCPUs (AMD EPYC).", "BoltzTraP2, band interpolation and Boltzmann transport, 2 runs (12 atoms, 7 bands): 3 s (56 irreducible k-points) and 3 s (105 irreducible k-points) on 4 vCPUs (AMD EPYC).", "Together these used 10 vCPU-minutes."]}}